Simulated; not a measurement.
{"formula": "CaSnN2", "space_group": "Pna2_1", "property": "spontaneous polarisation and its reversal", "method": {"name": "r²SCAN, by the Berry phase along a path from a relaxed non-polar structure, at 0 K", "program": "The DFT code, with our own scripts for that structure, the path, the branch and the barrier", "known_error": "In our tests on 22 ferroelectric phases, the polarisation at 0 K was typically 28% from the one measured at finite temperature and usually too high, by half or more in all five with barriers under 5 meV per atom. At worst it was 6.6 times the measured one in SrBi₂Ta₂O₉ and 3.5 times in Sn₂P₂S₆, or 1.9 and 2.3 times other published values, which we took up only after seeing those misses. No measurement tests the barrier or the field."}, "notes": ["The polarisation is the change from the reference, a non-polar structure halfway to the reversed crystal, on the one branch that the Berry phase follows over 7 points of a path from there to the crystal, which are interpolated and not relaxed. It is the charge that this route carries, and one that moves other atoms, or turns whole molecules, can give another size or the opposite sign.", "The reference was relaxed with its symmetry held, and is given with its own axes, origin and order of sites.", "The reference is the top of the path. Another route could be easier.", "Of six far references that were found, DFT was given only the two that a learned potential, PET-OMat, chose after relaxing each itself. No value here is the potential's.", "References were sought only in the crystal's primitive cell. An antipolar order that needs a larger cell wasn't tried, and could lie far lower, even below the crystal.", "The values leave out spin–orbit coupling.", "The remaining notes are on the crystal's structure and ground state.", "The gap in r²SCAN is typically 20 to 30% too narrow, by our tests."], "caution": "Some of these results are doubtful; see the notes after them.", "values": {"spontaneous_polarisation_μC_per_cm2": 87.2, "switching_barrier_upper_bound_meV_per_atom": 43.5, "polar_well_depth_upper_bound_meV_per_atom": 43.5, "ideal_switching_field_upper_bound_MV_per_cm": 17.2, "its_components_along_the_axes_μC_per_cm2": {"c": 87.2}, "quanta_between_branches_μC_per_cm2": {"c": 34.0}, "shifts_along_the_polarisation_Å": {"Ca": 0.52, "Sn": 0.61, "N1": -0.13, "N2": 0.13}, "reference_band_gap_eV": 1.66, "reference_energy_above_the_crystal_meV_per_atom": 43.5, "reference_structure": {"space_group": "Pnma", "cell": {"a": 5.289, "b": 4.778, "c": 8.919}, "sites": [["Ca", "4c", 0.0006, 0.25, 0.126], ["Sn", "4c", 0.0456, 0.25, 0.6265], ["N", "4c", 0.4411, 0.25, 0.6482], ["N", "4c", 0.4899, 0.25, 0.1043]]}}, "structure": {"cell": {"a": 6.11, "b": 7.708, "c": 5.603}, "sites": [["Ca", "4a", 0.0824, 0.1229, 0], ["Sn", "4a", 0.0695, 0.6271, 0.0167], ["N", "4a", 0.0487, 0.6031, 0.3849], ["N", "4a", 0.0997, 0.1471, 0.4303]], "relaxed_in": "r²SCAN", "starting_structure": "a calculated one from the Materials Project"}, "ground_state": {"method": "r²SCAN", "program": "dft", "energy_above_hull_meV_per_atom": 25, "magnetic_order": "none"}, "notes_on_the_results": {"notes": ["The shifts of the crystal's sites run from the reference to the crystal, and are measured from the mean of the N atoms. The largest shift in any direction is 0.72 Å, of Ca.", "The ideal field comes from the path's steepest slope of the energy against the polarisation, with the whole crystal turning over at once. That is 3.6 times the path's mean slope, against 1.5 in a simple double well. Much of it may therefore arise because the points between the ends aren't relaxed. Real crystals switch at far lower fields, by moving the walls between domains, if they don't break down first.", "The path has a gap at every point that was calculated.", "The search went on to far references, which take a large shear, or a shift of over 1.2 Å for some atom or 0.56 Å as a root mean square. Their paths' values are printed only for comparison, since a real crystal may well not switch by so long a route.", "A far one, in space group P2/c, lies 402 meV per atom above the crystal. Its unrelaxed path's barrier is 588 meV per atom, and it carries 14.8 μC/cm².", "A far one, in space group P-1, lies 248 meV per atom above the crystal. Its unrelaxed path's barrier is 711 meV per atom, and it carries 87.2 μC/cm².", "The remaining notes are on the crystal's structure and ground state.", "The crystal lies 25 meV per atom above another structure of this formula, one from Alexandria in space group R-3m."]}, "run_times": {"this_property": ["r²SCAN relaxation, 2 runs (16 atoms): 17 s (48 k-points, 2 steps) and 28 s (36 k-points, 11 steps) on 4 vCPUs (Intel Xeon).", "r²SCAN relaxation, 4 runs (16 atoms): from 7 s (80 k-points, 2 steps) to 19 s (36 k-points, 14 steps) on 16 vCPUs (AMD EPYC), summing to 53 s.", "r²SCAN single point (16 atoms, 180 k-points): 23 s on 4 vCPUs (Intel Xeon).", "r²SCAN single point, 2 runs (16 atoms): 10 s (144 k-points) and 10 s (168 k-points) on 16 vCPUs (AMD EPYC).", "r²SCAN single point with band energies, 4 runs (16 atoms): from 8 s (96 k-points, bands at 7 k-points) to 15 s (96 k-points, bands at 274 k-points) on 16 vCPUs (AMD EPYC), summing to 45 s.", "r²SCAN single point with band energies, 3 runs (16 atoms): from 15 s (48 k-points, bands at 4 k-points) to 44 s (90 k-points, bands at 15 k-points) on 4 vCPUs (Intel Xeon), summing to 1.7 min.", "r²SCAN single point with Berry-phase polarisation, 9 runs (16 atoms): from 53 s (210 k-points) to 72 s (168 k-points) on 4 vCPUs (Intel Xeon), summing to 9.3 min.", "r²SCAN single point with Berry-phase polarisation, 20 runs (16 atoms): from 10 s to 54 s (both of those: 180 k-points) on 16 vCPUs, summing to 5.8 min.", "The learned potential PET-OMat, screening of polarisation-switching paths (16 atoms, 6 paths): 21 s on 4 vCPUs (Intel Xeon).", "Together these used 2.9 vCPU-hours."]}}